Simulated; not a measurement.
{"formula": "La4Ge2C", "space_group": "Cmce", "property": "electric field gradients and quadrupole couplings", "method": {"name": "r²SCAN", "program": "dft", "known_error": "In our tests on 74 crystals, 83 quadrupole couplings of various elements lay typically 10% from the measured ones, and within 25% four times in five, though small ones can be far off."}, "notes": ["The gradients are for atoms at rest. Vzz is the tensor's principal value of largest size. A coupling is the size of eQVzz/h, for the isotope's tabulated quadrupole moment Q (Stone, IAEA, INDC(NDS)-0833, 2021). A site's number counts its element's sites in the structure's order."], "caution": "Some of these results are doubtful; see the notes after them.", "structure": {"cell": {"a": 6.975, "b": 15.509, "c": 7.497}, "sites": [["La", "8e", 0.25, 0.0241, 0.25], ["La", "8f", 0, 0.1718, 0.9295], ["Ge", "8f", 0, 0.135, 0.5351], ["C", "4a", 0, 0, 0]], "relaxed_in": "r²SCAN", "starting_structure": "a calculated one from the Alexandria database"}, "values": {"sites": {"La1": {"Vzz_1e21_V_per_m2": -28.2, "asymmetry": 0.05, "Vzz_axis": "towards a neighbouring C", "isotope": "139La", "quadrupole_coupling_size_MHz": 140, "highest_NQR_line_MHz": 30.1}, "La2": {"Vzz_1e21_V_per_m2": -17.2, "asymmetry": 0.21, "Vzz_axis": "at 21° to its shortest bond (to C)", "isotope": "139La", "quadrupole_coupling_size_MHz": 85.9, "highest_NQR_line_MHz": 18.3}, "Ge": {"Vzz_1e21_V_per_m2": -3.86, "asymmetry": 0.42, "isotope": "73Ge", "quadrupole_coupling_size_MHz": 18.3, "highest_NQR_line_MHz": 3.0}, "C": {"Vzz_1e21_V_per_m2": 0.7, "asymmetry": 0.32}}}, "ground_state": {"method": "r²SCAN", "program": "dft", "energy_above_hull_meV_per_atom": 91, "magnetic_order": "none"}, "notes_on_the_results": {"notes": ["At Ge and C, a coarser mesh of k-points may change the gradient by up to a quarter, or by 0.04 × 10²¹ V/m² where it is small.", "The remaining notes are on the crystal's structure and ground state.", "The ground state's bands, in r²SCAN, touch or overlap only slightly, and that functional can close a real gap."]}, "run_times": {"this_property": ["r²SCAN single point with electric field gradients, 2 runs (14 atoms): 16 s (240 k-points) and 40 s (480 k-points) on 16 vCPUs (Intel Xeon)."]}}